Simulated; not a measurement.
{"material": "amorphous Zr₀.₆Ta₀.₄O₂.₂ on 4H-SiC", "family": "amorphous insulators on GaN and silicon carbide", "design": {"channel": "4H-SiC", "host": "Zr", "guest": "Ta", "share": 0.4, "nitrogen": 0}, "what": "one periodic stack of amorphous Zr₀.₆Ta₀.₄O₂.₂ and 4H-SiC(0001), with two interfaces", "formula": "Ta12Zr18C120H24O78Si120", "method": "Quenched from the melt with the learned potential PET-MAD, and partly relaxed in r²SCAN with the channel's inner planes held. The barriers use this stack's line-up, HSE06 edges for the channel, and dielectric-dependent PBE0 edges for the vibrating glass. The channel is two mirrored halves, whose backs are capped with hydrogen and face each other across a gap.", "check_against_measurements": {"summary": "Barriers for holes were compared with 18 photoemission values from three groups, mostly of simple oxides on GaN. A change of insulator within one group's values was 0.63 eV off, against 1.03 eV for predicting no change, but among the metal oxides alone it was hardly better than predicting no change. Barriers for electrons failed the same check (1.6 eV off, no better than no change), and oxynitrides, the interface's own dipole and the other properties are unchecked.", "properties": {"barrier for holes": {"bar": "missed, with an error in a change of 0.63 eV, where 0.5 was allowed and predicting no change gives 1.03", "least_change_taken_as_resolved": "0.65 eV"}}, "failed": {"barrier for electrons": "an error in a change of 1.63 eV, against a bar of 0.50 and 1.60 for predicting no change"}}, "known_limit": "Against 12 measured cases on GaN and SiC, ten of this method's conduction edges were within about 0.8 eV, as often high as low. MgO's was about 3 eV too low, and that of an oxide of Al and Ti 1.5 eV too high. So a change in the barrier for electrons between insulators was no better than predicting none.", "caveats": ["By our own rule, a cell is partly crystallised if its cations' strongest Bragg peak is over half a perfect crystal's. Glassy ones have 0.15 to 0.4 of it, and some lie between.", "The hybrid's gaps of these glasses can miss those of real films by about 2 eV either way. Silica's is 9.9 eV against a measured 8.9 (Afanas'ev and Stesmans, 2000), and MgO's barriers on GaN are 2.3 eV for holes and 0.1 for electrons, against a measured 1.2 and 2.8 (Supardan and colleagues, 2019)."], "quench_ps": 13.8, "partly_crystallised": false, "strongest_bragg_peak_of_the_cations": 0.303, "barriers_ev": {"electrons": 0.187, "holes": 2.163}, "r2scan_gap_at_one_k_point_ev": 2.453, "largest_force_left_ev_angstrom": 0.12, "structure_from_learned_potential": {"lattice_angstrom": [[9.228, 5.328, 0.0], [-9.228, 5.328, 0.0], [0.0, 0.0, 45.286]], "sites_fractional": [["Si", 0.0025, 0.502, 0.6033], ["Si", 0.1671, 0.8313, 0.6049], ["Si", 0.0026, 0.0006, 0.6043], ["Si", 0.1653, 0.3344, 0.6074], ["Si", 0.3342, 0.6691, 0.6059], ["Si", 0.3316, 0.165, 0.6057], ["Si", 0.5054, 0.4978, 0.6059], ["Si", 0.6722, 0.8345, 0.6057], ["Si", 0.5061, 0.0007, 0.6064], ["Si", 0.6675, 0.3311, 0.6024], ["Si", 0.8335, 0.6625, 0.6054], ["Si", 0.8371, 0.1685, 0.6042], ["C", 0.1689, 0.6678, 0.5903], ["C", 0.3365, 0.9997, 0.5925], ["C", 0.1676, 0.1692, 0.5915], ["C", 0.3359, 0.5, 0.5935], ["C", 0.5033, 0.8338, 0.5921], ["C", 0.4987, 0.3303, 0.5907], ["C", 0.6683, 0.6658, 0.5917], ["C", 0.8364, 0.0013, 0.5908], ["C", 0.6687, 0.1646, 0.5908], ["C", 0.8348, 0.4992, 0.59], ["C", 0.0002, 0.8318, 0.5915], ["C", 0.0028, 0.3348, 0.5909], ["Si", 0.1672, 0.6671, 0.5492], ["Si", 0.3342, 0.0, 0.5501], ["Si", 0.1668, 0.1677, 0.5499], ["Si", 0.3337, 0.4997, 0.5506], ["Si", 0.5005, 0.8335, 0.5501], ["Si", 0.4991, 0.3328, 0.5494], ["Si", 0.6667, 0.6664, 0.5499], ["Si", 0.8338, 0.0002, 0.5495], ["Si", 0.6667, 0.1657, 0.5493], ["Si", 0.8337, 0.5002, 0.549], ["Si", 0.9997, 0.8328, 0.5497], ["Si", 0.0008, 0.3334, 0.5494], ["C", 0.1667, 0.5, 0.5358], ["C", 0.3333, 0.8333, 0.5358], ["C", 0.1667, 1.0, 0.5358], ["C", 0.3333, 0.3333, 0.5358], ["C", 0.5, 0.6667, 0.5358], ["C", 0.5, 0.1667, 0.5358], ["C", 0.6667, 0.5, 0.5358], ["C", 0.8333, 0.8333, 0.5358], ["C", 0.6667, 1.0, 0.5358], ["C", 0.8333, 0.3333, 0.5358], ["C", 0.0, 0.6667, 0.5358], ["C", 0.0, 0.1667, 0.5358], ["Si", 0.1667, 0.5, 0.4939], ["Si", 0.3333, 0.8333, 0.4939], ["Si", 0.1667, 1.0, 0.4939], ["Si", 0.3333, 0.3333, 0.4939], ["Si", 0.5, 0.6667, 0.4939], ["Si", 0.5, 0.1667, 0.4939], ["Si", 0.6667, 0.5, 0.4939], ["Si", 0.8333, 0.8333, 0.4939], ["Si", 0.6667, 1.0, 0.4939], ["Si", 0.8333, 0.3333, 0.4939], ["Si", 0.0, 0.6667, 0.4939], ["Si", 0.0, 0.1667, 0.4939], ["C", 0.1667, 0.6667, 0.48], ["C", 0.3333, 0.0, 0.48], ["C", 0.1667, 0.1667, 0.48], ["C", 0.3333, 0.5, 0.48], ["C", 0.5, 0.8333, 0.48], ["C", 0.5, 0.3333, 0.48], ["C", 0.6667, 0.6667, 0.48], ["C", 0.8333, 0.0, 0.48], ["C", 0.6667, 0.1667, 0.48], ["C", 0.8333, 0.5, 0.48], ["C", 0.0, 0.8333, 0.48], ["C", 0.0, 0.3333, 0.48], ["Si", 0.1667, 0.6667, 0.4383], ["Si", 0.3333, 0.0, 0.4383], ["Si", 0.1667, 0.1667, 0.4383], ["Si", 0.3333, 0.5, 0.4383], ["Si", 0.5, 0.8333, 0.4383], ["Si", 0.5, 0.3333, 0.4383], ["Si", 0.6667, 0.6667, 0.4383], ["Si", 0.8333, 0.0, 0.4383], ["Si", 0.6667, 0.1667, 0.4383], ["Si", 0.8333, 0.5, 0.4383], ["Si", 0.0, 0.8333, 0.4383], ["Si", 0.0, 0.3333, 0.4383], ["C", 1.0, 0.5, 0.4246], ["C", 0.1667, 0.8333, 0.4246], ["C", 0.0, 0.0, 0.4246], ["C", 0.1667, 0.3333, 0.4246], ["C", 0.3333, 0.6667, 0.4246], ["C", 0.3333, 0.1667, 0.4246], ["C", 0.5, 0.5, 0.4246], ["C", 0.6667, 0.8333, 0.4246], ["C", 0.5, 1.0, 0.4246], ["C", 0.6667, 0.3333, 0.4246], ["C", 0.8333, 0.6667, 0.4246], ["C", 0.8333, 0.1667, 0.4246], ["Si", 1.0, 0.5, 0.3827], ["Si", 0.1667, 0.8333, 0.3827], ["Si", 0.0, 0.0, 0.3827], ["Si", 0.1667, 0.3333, 0.3827], ["Si", 0.3333, 0.6667, 0.3827], ["Si", 0.3333, 0.1667, 0.3827], ["Si", 0.5, 0.5, 0.3827], ["Si", 0.6667, 0.8333, 0.3827], ["Si", 0.5, 1.0, 0.3827], ["Si", 0.6667, 0.3333, 0.3827], ["Si", 0.8333, 0.6667, 0.3827], ["Si", 0.8333, 0.1667, 0.3827], ["C", 0.1667, 0.6667, 0.3688], ["C", 0.3333, 0.0, 0.3688], ["C", 0.1667, 0.1667, 0.3688], ["C", 0.3333, 0.5, 0.3688], ["C", 0.5, 0.8333, 0.3688], ["C", 0.5, 0.3333, 0.3688], ["C", 0.6667, 0.6667, 0.3688], ["C", 0.8333, 0.0, 0.3688], ["C", 0.6667, 0.1667, 0.3688], ["C", 0.8333, 0.5, 0.3688], ["C", 0.0, 0.8333, 0.3688], ["C", 0.0, 0.3333, 0.3688], ["H", 0.1667, 0.6667, 0.3452], ["H", 0.3333, 0.0, 0.3452], ["H", 0.1667, 0.1667, 0.3452], ["H", 0.3333, 0.5, 0.3452], ["H", 0.5, 0.8333, 0.3452], ["H", 0.5, 0.3333, 0.3452], ["H", 0.6667, 0.6667, 0.3452], ["H", 0.8333, 0.0, 0.3452], ["H", 0.6667, 0.1667, 0.3452], ["H", 0.8333, 0.5, 0.3452], ["H", 0.0, 0.8333, 0.3452], ["H", 0.0, 0.3333, 0.3452], ["Si", 0.0022, 0.5068, 0.9988], ["Si", 0.1661, 0.8342, 0.0023], ["Si", 0.9967, 0.9993, 0.9989], ["Si", 0.1702, 0.336, 0.0008], ["Si", 0.3291, 0.6661, 0.9997], ["Si", 0.3318, 0.1662, 0.0002], ["Si", 0.4994, 0.5058, 0.0015], ["Si", 0.6684, 0.8362, 0.9985], ["Si", 0.5028, 0.0049, 0.9986], ["Si", 0.6665, 0.3346, 0.0009], ["Si", 0.8302, 0.666, 0.001], ["Si", 0.8332, 0.1743, 0.9995], ["C", 0.1663, 0.6684, 0.0147], ["C", 0.3353, 0.0016, 0.0139], ["C", 0.1642, 0.1652, 0.0136], ["C", 0.3336, 0.5037, 0.0149], ["C", 0.4997, 0.8351, 0.0118], ["C", 0.4987, 0.3356, 0.0135], ["C", 0.6666, 0.6708, 0.0146], ["C", 0.8334, 0.0044, 0.0126], ["C", 0.6656, 0.1685, 0.0144], ["C", 0.8339, 0.5005, 0.014], ["C", 0.998, 0.8346, 0.014], ["C", 0.0024, 0.3388, 0.0128], ["Si", 0.1665, 0.6665, 0.0559], ["Si", 0.3343, 0.0005, 0.0556], ["Si", 0.1658, 0.1659, 0.0554], ["Si", 0.3335, 0.5009, 0.056], ["Si", 0.5001, 0.8338, 0.0547], ["Si", 0.4996, 0.3335, 0.0555], ["Si", 0.6666, 0.6678, 0.0558], ["Si", 0.8334, 0.0008, 0.055], ["Si", 0.6663, 0.1667, 0.0557], ["Si", 0.8338, 0.4999, 0.0556], ["Si", 0.9994, 0.8338, 0.0557], ["Si", 0.0003, 0.3345, 0.0551], ["C", 0.1667, 0.5, 0.0694], ["C", 0.3333, 0.8333, 0.0694], ["C", 0.1667, 1.0, 0.0694], ["C", 0.3333, 0.3333, 0.0694], ["C", 0.5, 0.6667, 0.0694], ["C", 0.5, 0.1667, 0.0694], ["C", 0.6667, 0.5, 0.0694], ["C", 0.8333, 0.8333, 0.0694], ["C", 0.6667, 1.0, 0.0694], ["C", 0.8333, 0.3333, 0.0694], ["C", 0.0, 0.6667, 0.0694], ["C", 0.0, 0.1667, 0.0694], ["Si", 0.1667, 0.5, 0.1112], ["Si", 0.3333, 0.8333, 0.1112], ["Si", 0.1667, 1.0, 0.1112], ["Si", 0.3333, 0.3333, 0.1112], ["Si", 0.5, 0.6667, 0.1112], ["Si", 0.5, 0.1667, 0.1112], ["Si", 0.6667, 0.5, 0.1112], ["Si", 0.8333, 0.8333, 0.1112], ["Si", 0.6667, 1.0, 0.1112], ["Si", 0.8333, 0.3333, 0.1112], ["Si", 0.0, 0.6667, 0.1112], ["Si", 0.0, 0.1667, 0.1112], ["C", 0.1667, 0.6667, 0.1251], ["C", 0.3333, 0.0, 0.1251], ["C", 0.1667, 0.1667, 0.1251], ["C", 0.3333, 0.5, 0.1251], ["C", 0.5, 0.8333, 0.1251], ["C", 0.5, 0.3333, 0.1251], ["C", 0.6667, 0.6667, 0.1251], ["C", 0.8333, 0.0, 0.1251], ["C", 0.6667, 0.1667, 0.1251], ["C", 0.8333, 0.5, 0.1251], ["C", 0.0, 0.8333, 0.1251], ["C", 0.0, 0.3333, 0.1251], ["Si", 0.1667, 0.6667, 0.1668], ["Si", 0.3333, 0.0, 0.1668], ["Si", 0.1667, 0.1667, 0.1668], ["Si", 0.3333, 0.5, 0.1668], ["Si", 0.5, 0.8333, 0.1668], ["Si", 0.5, 0.3333, 0.1668], ["Si", 0.6667, 0.6667, 0.1668], ["Si", 0.8333, 0.0, 0.1668], ["Si", 0.6667, 0.1667, 0.1668], ["Si", 0.8333, 0.5, 0.1668], ["Si", 0.0, 0.8333, 0.1668], ["Si", 0.0, 0.3333, 0.1668], ["C", 1.0, 0.5, 0.1806], ["C", 0.1667, 0.8333, 0.1806], ["C", 0.0, 0.0, 0.1806], ["C", 0.1667, 0.3333, 0.1806], ["C", 0.3333, 0.6667, 0.1806], ["C", 0.3333, 0.1667, 0.1806], ["C", 0.5, 0.5, 0.1806], ["C", 0.6667, 0.8333, 0.1806], ["C", 0.5, 1.0, 0.1806], ["C", 0.6667, 0.3333, 0.1806], ["C", 0.8333, 0.6667, 0.1806], ["C", 0.8333, 0.1667, 0.1806], ["Si", 1.0, 0.5, 0.2224], ["Si", 0.1667, 0.8333, 0.2224], ["Si", 0.0, 0.0, 0.2224], ["Si", 0.1667, 0.3333, 0.2224], ["Si", 0.3333, 0.6667, 0.2224], ["Si", 0.3333, 0.1667, 0.2224], ["Si", 0.5, 0.5, 0.2224], ["Si", 0.6667, 0.8333, 0.2224], ["Si", 0.5, 1.0, 0.2224], ["Si", 0.6667, 0.3333, 0.2224], ["Si", 0.8333, 0.6667, 0.2224], ["Si", 0.8333, 0.1667, 0.2224], ["C", 0.1667, 0.6667, 0.2363], ["C", 0.3333, 0.0, 0.2363], ["C", 0.1667, 0.1667, 0.2363], ["C", 0.3333, 0.5, 0.2363], ["C", 0.5, 0.8333, 0.2363], ["C", 0.5, 0.3333, 0.2363], ["C", 0.6667, 0.6667, 0.2363], ["C", 0.8333, 0.0, 0.2363], ["C", 0.6667, 0.1667, 0.2363], ["C", 0.8333, 0.5, 0.2363], ["C", 0.0, 0.8333, 0.2363], ["C", 0.0, 0.3333, 0.2363], ["H", 0.1667, 0.6667, 0.26], ["H", 0.3333, 0.0, 0.26], ["H", 0.1667, 0.1667, 0.26], ["H", 0.3333, 0.5, 0.26], ["H", 0.5, 0.8333, 0.26], ["H", 0.5, 0.3333, 0.26], ["H", 0.6667, 0.6667, 0.26], ["H", 0.8333, 0.0, 0.26], ["H", 0.6667, 0.1667, 0.26], ["H", 0.8333, 0.5, 0.26], ["H", 0.0, 0.8333, 0.26], ["H", 0.0, 0.3333, 0.26], ["O", 0.7561, 0.6986, 0.8523], ["O", 0.2807, 0.1445, 0.9036], ["Zr", 0.3366, 0.3273, 0.6729], ["O", 0.1975, 0.3947, 0.805], ["Zr", 0.5384, 0.6878, 0.7033], ["O", 0.7974, 0.0798, 0.9138], ["O", 0.6639, 0.3356, 0.9642], ["O", 0.9389, 0.1954, 0.6922], ["O", 0.1152, 0.5073, 0.6926], ["O", 0.8009, 0.6731, 0.9106], ["O", 0.6141, 0.7683, 0.899], ["Zr", 0.1406, 0.9723, 0.6736], ["O", 0.0509, 0.7993, 0.8605], ["O", 0.021, 0.5935, 0.9009], ["Zr", 0.3146, 0.4755, 0.934], ["O", 0.94, 0.9142, 0.6941], ["O", 0.8205, 0.6349, 0.641], ["O", 0.6193, 0.2609, 0.7619], ["O", 0.5196, 0.4811, 0.642], ["Zr", 0.9854, 0.1958, 0.8867], ["O", 0.994, 0.9854, 0.9618], ["O", 0.0104, 0.5042, 0.6393], ["Ta", 0.0946, 0.9796, 0.7804], ["O", 0.2132, 0.4301, 0.7499], ["O", 0.2845, 0.0788, 0.7676], ["O", 0.3126, 0.1594, 0.6416], ["Ta", 0.6885, 0.4705, 0.667], ["O", 0.8247, 0.477, 0.8537], ["O", 0.5276, 0.348, 0.6895], ["Ta", 0.8756, 0.651, 0.8735], ["O", 0.477, 0.5764, 0.8155], ["Ta", 0.7535, 0.3264, 0.7305], ["Zr", 0.5301, 0.0169, 0.8512], ["Ta", 0.3231, 0.3817, 0.8345], ["O", 0.6194, 0.1483, 0.7079], ["O", 0.1344, 0.336, 0.9116], ["Zr", 0.1539, 0.0195, 0.863], ["O", 0.0151, 0.3783, 0.8631], ["Zr", 0.6579, 0.5005, 0.9385], ["O", 0.3264, 0.9579, 0.6856], ["Zr", 0.7822, 0.8835, 0.9237], ["O", 0.4186, 0.9783, 0.8089], ["Zr", 0.2083, 0.7065, 0.6741], ["O", 0.5976, 0.878, 0.8407], ["O", 0.7047, 0.639, 0.6939], ["Ta", 0.5141, 0.985, 0.6847], ["O", 0.9057, 0.3074, 0.7449], ["O", 0.5281, 0.0092, 0.643], ["O", 0.0637, 0.7579, 0.6964], ["O", 0.6659, 0.3318, 0.6381], ["Zr", 0.1679, 0.0065, 0.9377], ["Ta", 0.249, 0.7739, 0.8104], ["O", 0.814, 0.522, 0.7357], ["O", 0.3068, 0.6502, 0.9636], ["Zr", 0.1773, 0.5936, 0.8693], ["O", 0.8204, 0.3986, 0.686], ["O", 0.1623, 0.2242, 0.8568], ["O", 0.8223, 0.1928, 0.9642], ["O", 0.5192, 0.026, 0.9621], ["O", 0.6813, 0.8399, 0.9623], ["O", 0.8496, 0.1766, 0.6405], ["Zr", 0.8459, 0.0015, 0.6697], ["O", 0.0159, 0.536, 0.9625], ["O", 0.3375, 0.5382, 0.8628], ["O", 0.1941, 0.3447, 0.9655], ["O", 0.3305, 0.7116, 0.7817], ["O", 0.6597, 0.347, 0.9098], ["Zr", 0.8928, 0.7283, 0.7194], ["O", 0.3233, 0.6817, 0.6413], ["O", 0.5361, 0.099, 0.8936], ["O", 0.8118, 0.6507, 0.9656], ["O", 0.9191, 0.3144, 0.8018], ["Ta", 0.0509, 0.3072, 0.772], ["O", 0.3751, 0.5082, 0.6923], ["O", 0.3205, 0.1482, 0.9641], ["O", 0.5004, 0.5158, 0.965], ["Ta", 0.841, 0.3181, 0.8378], ["O", 0.6933, 0.849, 0.6411], ["Ta", 0.1505, 0.6825, 0.9345], ["O", 0.1599, 0.8263, 0.641], ["O", 0.0069, 0.0009, 0.6407], ["O", 0.1103, 0.5961, 0.8271], ["O", 0.3914, 0.3028, 0.8053], ["O", 0.1647, 0.833, 0.9659], ["Zr", 0.3877, 0.5669, 0.7752], ["O", 0.2749, 0.6352, 0.912], ["O", 0.6329, 0.2204, 0.8273], ["O", 0.9444, 0.8477, 0.7553], ["Zr", 0.6688, 0.1654, 0.9345], ["O", 0.1553, 0.3375, 0.6443], ["O", 0.7847, 0.1459, 0.8585], ["Zr", 0.5674, 0.6987, 0.8561], ["O", 0.191, 0.8591, 0.9142], ["O", 0.3686, 0.1072, 0.8548], ["Ta", 0.979, 0.3576, 0.6702], ["O", 0.4603, 0.4158, 0.9149], ["O", 0.1219, 0.8145, 0.7911], ["Ta", 0.4712, 0.2586, 0.8882], ["O", 0.3975, 0.7789, 0.6984], ["O", 0.6598, 0.9208, 0.694], ["O", 0.4864, 0.3914, 0.8593], ["O", 0.9953, 0.999, 0.8978], ["O", 0.3233, 0.8066, 0.8528], ["O", 0.0856, 0.0071, 0.8209], ["Zr", 0.4702, 0.1774, 0.793], ["O", 0.2103, 0.1537, 0.6952], ["O", 0.0356, 0.1293, 0.7711], ["O", 0.5428, 0.6609, 0.7459]]}, "structure_after_r2scan": {"lattice_angstrom": [[9.228, 5.328, 0.0], [-9.228, 5.328, 0.0], [0.0, 0.0, 45.286]], "sites_fractional": [["Si", 0.002, 0.5005, 0.6034], ["Si", 0.1657, 0.8299, 0.6047], ["Si", 0.0018, 0.9995, 0.6042], ["Si", 0.1657, 0.3329, 0.6068], ["Si", 0.3336, 0.6681, 0.6057], ["Si", 0.3304, 0.1633, 0.6057], ["Si", 0.504, 0.4972, 0.6053], ["Si", 0.6709, 0.8334, 0.6056], ["Si", 0.5046, 0.9995, 0.6062], ["Si", 0.6668, 0.3303, 0.6025], ["Si", 0.832, 0.6614, 0.6054], ["Si", 0.8365, 0.168, 0.6041], ["C", 0.1679, 0.6665, 0.5904], ["C", 0.3354, 0.9984, 0.5925], ["C", 0.1669, 0.1673, 0.5914], ["C", 0.3354, 0.4996, 0.5932], ["C", 0.5025, 0.833, 0.5921], ["C", 0.4981, 0.3294, 0.5908], ["C", 0.6674, 0.6652, 0.5916], ["C", 0.8357, 0.0007, 0.591], ["C", 0.6679, 0.1641, 0.591], ["C", 0.8344, 0.4983, 0.5902], ["C", 0.999, 0.8308, 0.5916], ["C", 0.0024, 0.3338, 0.5909], ["Si", 0.1669, 0.6668, 0.5493], ["Si", 0.334, 0.9998, 0.5501], ["Si", 0.1667, 0.1673, 0.5498], ["Si", 0.3337, 0.4997, 0.5504], ["Si", 0.5004, 0.8333, 0.5501], ["Si", 0.4989, 0.3324, 0.5494], ["Si", 0.6666, 0.6664, 0.5498], ["Si", 0.8338, 0.0002, 0.5495], ["Si", 0.6666, 0.1656, 0.5493], ["Si", 0.8337, 0.5, 0.5491], ["Si", 0.9993, 0.8324, 0.5497], ["Si", 0.0007, 0.3332, 0.5494], ["C", 0.1667, 0.5, 0.5358], ["C", 0.3333, 0.8333, 0.5358], ["C", 0.1667, 1.0, 0.5358], ["C", 0.3333, 0.3333, 0.5358], ["C", 0.5, 0.6667, 0.5358], ["C", 0.5, 0.1667, 0.5358], ["C", 0.6667, 0.5, 0.5358], ["C", 0.8333, 0.8333, 0.5358], ["C", 0.6667, 1.0, 0.5358], ["C", 0.8333, 0.3333, 0.5358], ["C", 0.0, 0.6667, 0.5358], ["C", 0.0, 0.1667, 0.5358], ["Si", 0.1667, 0.5, 0.4939], ["Si", 0.3333, 0.8333, 0.4939], ["Si", 0.1667, 1.0, 0.4939], ["Si", 0.3333, 0.3333, 0.4939], ["Si", 0.5, 0.6667, 0.4939], ["Si", 0.5, 0.1667, 0.4939], ["Si", 0.6667, 0.5, 0.4939], ["Si", 0.8333, 0.8333, 0.4939], ["Si", 0.6667, 1.0, 0.4939], ["Si", 0.8333, 0.3333, 0.4939], ["Si", 0.0, 0.6667, 0.4939], ["Si", 0.0, 0.1667, 0.4939], ["C", 0.1667, 0.6667, 0.48], ["C", 0.3333, 0.0, 0.48], ["C", 0.1667, 0.1667, 0.48], ["C", 0.3333, 0.5, 0.48], ["C", 0.5, 0.8333, 0.48], ["C", 0.5, 0.3333, 0.48], ["C", 0.6667, 0.6667, 0.48], ["C", 0.8333, 0.0, 0.48], ["C", 0.6667, 0.1667, 0.48], ["C", 0.8333, 0.5, 0.48], ["C", 0.0, 0.8333, 0.48], ["C", 0.0, 0.3333, 0.48], ["Si", 0.1667, 0.6667, 0.4383], ["Si", 0.3333, 0.0, 0.4383], ["Si", 0.1667, 0.1667, 0.4383], ["Si", 0.3333, 0.5, 0.4383], ["Si", 0.5, 0.8333, 0.4383], ["Si", 0.5, 0.3333, 0.4383], ["Si", 0.6667, 0.6667, 0.4383], ["Si", 0.8333, 0.0, 0.4383], ["Si", 0.6667, 0.1667, 0.4383], ["Si", 0.8333, 0.5, 0.4383], ["Si", 0.0, 0.8333, 0.4383], ["Si", 0.0, 0.3333, 0.4383], ["C", 1.0, 0.5, 0.4246], ["C", 0.1667, 0.8333, 0.4246], ["C", 0.0, 0.0, 0.4246], ["C", 0.1667, 0.3333, 0.4246], ["C", 0.3333, 0.6667, 0.4246], ["C", 0.3333, 0.1667, 0.4246], ["C", 0.5, 0.5, 0.4246], ["C", 0.6667, 0.8333, 0.4246], ["C", 0.5, 1.0, 0.4246], ["C", 0.6667, 0.3333, 0.4246], ["C", 0.8333, 0.6667, 0.4246], ["C", 0.8333, 0.1667, 0.4246], ["Si", 1.0, 0.5, 0.3827], ["Si", 0.1667, 0.8333, 0.3827], ["Si", 0.0, 0.0, 0.3827], ["Si", 0.1667, 0.3333, 0.3827], ["Si", 0.3333, 0.6667, 0.3827], ["Si", 0.3333, 0.1667, 0.3827], ["Si", 0.5, 0.5, 0.3827], ["Si", 0.6667, 0.8333, 0.3827], ["Si", 0.5, 1.0, 0.3827], ["Si", 0.6667, 0.3333, 0.3827], ["Si", 0.8333, 0.6667, 0.3827], ["Si", 0.8333, 0.1667, 0.3827], ["C", 0.1667, 0.6667, 0.3688], ["C", 0.3333, 0.0, 0.3688], ["C", 0.1667, 0.1667, 0.3688], ["C", 0.3333, 0.5, 0.3688], ["C", 0.5, 0.8333, 0.3688], ["C", 0.5, 0.3333, 0.3688], ["C", 0.6667, 0.6667, 0.3688], ["C", 0.8333, 0.0, 0.3688], ["C", 0.6667, 0.1667, 0.3688], ["C", 0.8333, 0.5, 0.3688], ["C", 0.0, 0.8333, 0.3688], ["C", 0.0, 0.3333, 0.3688], ["H", 0.1667, 0.6667, 0.3452], ["H", 0.3333, 0.0, 0.3452], ["H", 0.1667, 0.1667, 0.3452], ["H", 0.3333, 0.5, 0.3452], ["H", 0.5, 0.8333, 0.3452], ["H", 0.5, 0.3333, 0.3452], ["H", 0.6667, 0.6667, 0.3452], ["H", 0.8333, 0.0, 0.3452], ["H", 0.6667, 0.1667, 0.3452], ["H", 0.8333, 0.5, 0.3452], ["H", 0.0, 0.8333, 0.3452], ["H", 0.0, 0.3333, 0.3452], ["Si", 0.0011, 0.506, 0.999], ["Si", 0.1656, 0.833, 0.0024], ["Si", 0.9956, 0.9979, 0.9992], ["Si", 0.1691, 0.3348, 0.0006], ["Si", 0.3282, 0.6649, 0.9999], ["Si", 0.3304, 0.1648, 0.0003], ["Si", 0.4986, 0.5045, 0.0013], ["Si", 0.6671, 0.8352, 0.999], ["Si", 0.5011, 0.0033, 0.9991], ["Si", 0.6653, 0.3332, 0.0011], ["Si", 0.8283, 0.6647, 0.0008], ["Si", 0.8325, 0.1731, 0.9995], ["C", 0.1656, 0.6675, 0.0148], ["C", 0.3342, 0.0007, 0.0141], ["C", 0.1633, 0.1646, 0.0136], ["C", 0.3327, 0.5022, 0.0147], ["C", 0.4985, 0.8338, 0.012], ["C", 0.4978, 0.3345, 0.0135], ["C", 0.6654, 0.6697, 0.0146], ["C", 0.8326, 0.0036, 0.0127], ["C", 0.665, 0.1675, 0.0145], ["C", 0.8329, 0.4998, 0.0139], ["C", 0.997, 0.8329, 0.0138], ["C", 0.0017, 0.3378, 0.0127], ["Si", 0.1664, 0.6663, 0.056], ["Si", 0.3341, 0.0002, 0.0557], ["Si", 0.1656, 0.1658, 0.0554], ["Si", 0.3333, 0.5007, 0.0559], ["Si", 0.4997, 0.8333, 0.0548], ["Si", 0.4993, 0.3333, 0.0555], ["Si", 0.6663, 0.6675, 0.0558], ["Si", 0.8334, 0.0007, 0.055], ["Si", 0.6661, 0.1665, 0.0557], ["Si", 0.8336, 0.4997, 0.0556], ["Si", 0.9991, 0.8332, 0.0556], ["Si", 0.0003, 0.3344, 0.055], ["C", 0.1667, 0.5, 0.0694], ["C", 0.3333, 0.8333, 0.0694], ["C", 0.1667, 1.0, 0.0694], ["C", 0.3333, 0.3333, 0.0694], ["C", 0.5, 0.6667, 0.0694], ["C", 0.5, 0.1667, 0.0694], ["C", 0.6667, 0.5, 0.0694], ["C", 0.8333, 0.8333, 0.0694], ["C", 0.6667, 1.0, 0.0694], ["C", 0.8333, 0.3333, 0.0694], ["C", 0.0, 0.6667, 0.0694], ["C", 0.0, 0.1667, 0.0694], ["Si", 0.1667, 0.5, 0.1112], ["Si", 0.3333, 0.8333, 0.1112], ["Si", 0.1667, 1.0, 0.1112], ["Si", 0.3333, 0.3333, 0.1112], ["Si", 0.5, 0.6667, 0.1112], ["Si", 0.5, 0.1667, 0.1112], ["Si", 0.6667, 0.5, 0.1112], ["Si", 0.8333, 0.8333, 0.1112], ["Si", 0.6667, 1.0, 0.1112], ["Si", 0.8333, 0.3333, 0.1112], ["Si", 0.0, 0.6667, 0.1112], ["Si", 0.0, 0.1667, 0.1112], ["C", 0.1667, 0.6667, 0.1251], ["C", 0.3333, 0.0, 0.1251], ["C", 0.1667, 0.1667, 0.1251], ["C", 0.3333, 0.5, 0.1251], ["C", 0.5, 0.8333, 0.1251], ["C", 0.5, 0.3333, 0.1251], ["C", 0.6667, 0.6667, 0.1251], ["C", 0.8333, 0.0, 0.1251], ["C", 0.6667, 0.1667, 0.1251], ["C", 0.8333, 0.5, 0.1251], ["C", 0.0, 0.8333, 0.1251], ["C", 0.0, 0.3333, 0.1251], ["Si", 0.1667, 0.6667, 0.1668], ["Si", 0.3333, 0.0, 0.1668], ["Si", 0.1667, 0.1667, 0.1668], ["Si", 0.3333, 0.5, 0.1668], ["Si", 0.5, 0.8333, 0.1668], ["Si", 0.5, 0.3333, 0.1668], ["Si", 0.6667, 0.6667, 0.1668], ["Si", 0.8333, 0.0, 0.1668], ["Si", 0.6667, 0.1667, 0.1668], ["Si", 0.8333, 0.5, 0.1668], ["Si", 0.0, 0.8333, 0.1668], ["Si", 0.0, 0.3333, 0.1668], ["C", 1.0, 0.5, 0.1806], ["C", 0.1667, 0.8333, 0.1806], ["C", 0.0, 0.0, 0.1806], ["C", 0.1667, 0.3333, 0.1806], ["C", 0.3333, 0.6667, 0.1806], ["C", 0.3333, 0.1667, 0.1806], ["C", 0.5, 0.5, 0.1806], ["C", 0.6667, 0.8333, 0.1806], ["C", 0.5, 1.0, 0.1806], ["C", 0.6667, 0.3333, 0.1806], ["C", 0.8333, 0.6667, 0.1806], ["C", 0.8333, 0.1667, 0.1806], ["Si", 1.0, 0.5, 0.2224], ["Si", 0.1667, 0.8333, 0.2224], ["Si", 0.0, 0.0, 0.2224], ["Si", 0.1667, 0.3333, 0.2224], ["Si", 0.3333, 0.6667, 0.2224], ["Si", 0.3333, 0.1667, 0.2224], ["Si", 0.5, 0.5, 0.2224], ["Si", 0.6667, 0.8333, 0.2224], ["Si", 0.5, 1.0, 0.2224], ["Si", 0.6667, 0.3333, 0.2224], ["Si", 0.8333, 0.6667, 0.2224], ["Si", 0.8333, 0.1667, 0.2224], ["C", 0.1667, 0.6667, 0.2363], ["C", 0.3333, 0.0, 0.2363], ["C", 0.1667, 0.1667, 0.2363], ["C", 0.3333, 0.5, 0.2363], ["C", 0.5, 0.8333, 0.2363], ["C", 0.5, 0.3333, 0.2363], ["C", 0.6667, 0.6667, 0.2363], ["C", 0.8333, 0.0, 0.2363], ["C", 0.6667, 0.1667, 0.2363], ["C", 0.8333, 0.5, 0.2363], ["C", 0.0, 0.8333, 0.2363], ["C", 0.0, 0.3333, 0.2363], ["H", 0.1667, 0.6667, 0.26], ["H", 0.3333, 0.0, 0.26], ["H", 0.1667, 0.1667, 0.26], ["H", 0.3333, 0.5, 0.26], ["H", 0.5, 0.8333, 0.26], ["H", 0.5, 0.3333, 0.26], ["H", 0.6667, 0.6667, 0.26], ["H", 0.8333, 0.0, 0.26], ["H", 0.6667, 0.1667, 0.26], ["H", 0.8333, 0.5, 0.26], ["H", 0.0, 0.8333, 0.26], ["H", 0.0, 0.3333, 0.26], ["O", 0.7497, 0.6811, 0.8524], ["O", 0.2763, 0.1355, 0.9042], ["Zr", 0.324, 0.3228, 0.672], ["O", 0.19, 0.3783, 0.8053], ["Zr", 0.5327, 0.686, 0.7038], ["O", 0.7938, 0.0676, 0.9148], ["O", 0.6615, 0.3316, 0.9643], ["O", 0.935, 0.1919, 0.6921], ["O", 0.1096, 0.5015, 0.6924], ["O", 0.8017, 0.6593, 0.9101], ["O", 0.6112, 0.7474, 0.9007], ["Zr", 0.138, 0.9686, 0.6732], ["O", 0.0448, 0.7881, 0.8598], ["O", 0.0211, 0.5828, 0.901], ["Zr", 0.3146, 0.4735, 0.9341], ["O", 0.9351, 0.9077, 0.6939], ["O", 0.8159, 0.634, 0.6412], ["O", 0.6121, 0.2519, 0.7632], ["O", 0.5167, 0.4806, 0.6418], ["Zr", 0.9809, 0.1865, 0.8878], ["O", 0.9917, 0.9822, 0.9621], ["O", 0.0094, 0.5017, 0.6397], ["Ta", 0.0863, 0.965, 0.7816], ["O", 0.2063, 0.4219, 0.7504], ["O", 0.2761, 0.0581, 0.7688], ["O", 0.3108, 0.1567, 0.6417], ["Ta", 0.6756, 0.4684, 0.6663], ["O", 0.8174, 0.4593, 0.854], ["O", 0.5182, 0.3439, 0.6891], ["Ta", 0.8722, 0.6359, 0.8731], ["O", 0.4689, 0.5613, 0.8162], ["Ta", 0.7439, 0.3186, 0.7314], ["Zr", 0.5206, 0.9998, 0.8527], ["Ta", 0.3157, 0.3671, 0.8347], ["O", 0.6111, 0.1429, 0.7085], ["O", 0.1322, 0.3405, 0.9107], ["Zr", 0.1476, 0.0072, 0.864], ["O", 0.0059, 0.3611, 0.8631], ["Zr", 0.6551, 0.4936, 0.9386], ["O", 0.3208, 0.9532, 0.6857], ["Zr", 0.7807, 0.8742, 0.9249], ["O", 0.4096, 0.9618, 0.8106], ["Zr", 0.2026, 0.6991, 0.6732], ["O", 0.5884, 0.8604, 0.8431], ["O", 0.6977, 0.6341, 0.6946], ["Ta", 0.5087, 0.9808, 0.6845], ["O", 0.897, 0.2987, 0.7453], ["O", 0.5244, 0.0064, 0.643], ["O", 0.0582, 0.751, 0.696], ["O", 0.6643, 0.3307, 0.6384], ["Zr", 0.1653, 0.0008, 0.9385], ["Ta", 0.2381, 0.7592, 0.8124], ["O", 0.8051, 0.5141, 0.7357], ["O", 0.3045, 0.647, 0.9636], ["Zr", 0.1715, 0.5725, 0.8706], ["O", 0.812, 0.3918, 0.6866], ["O", 0.1576, 0.2124, 0.858], ["O", 0.8215, 0.1909, 0.9642], ["O", 0.5156, 0.0214, 0.9625], ["O", 0.678, 0.8382, 0.9628], ["O", 0.8484, 0.1762, 0.6406], ["Zr", 0.8429, 0.998, 0.6694], ["O", 0.0146, 0.5354, 0.9626], ["O", 0.3337, 0.5214, 0.8639], ["O", 0.1922, 0.3419, 0.9651], ["O", 0.3184, 0.697, 0.7834], ["O", 0.6566, 0.3391, 0.9099], ["Zr", 0.8889, 0.7228, 0.7188], ["O", 0.3225, 0.679, 0.6413], ["O", 0.5296, 0.0879, 0.8945], ["O", 0.8068, 0.6487, 0.9653], ["O", 0.9108, 0.2925, 0.8021], ["Ta", 0.0434, 0.2932, 0.7717], ["O", 0.3727, 0.505, 0.6926], ["O", 0.3178, 0.1457, 0.9643], ["O", 0.4988, 0.5125, 0.9648], ["Ta", 0.8321, 0.2999, 0.8379], ["O", 0.691, 0.8463, 0.6411], ["Ta", 0.151, 0.6789, 0.9347], ["O", 0.1562, 0.8228, 0.6409], ["O", 0.0046, 0.999, 0.6408], ["O", 0.1032, 0.5795, 0.8287], ["O", 0.3829, 0.286, 0.8057], ["O", 0.1663, 0.8312, 0.9659], ["Zr", 0.3805, 0.5569, 0.7758], ["O", 0.2794, 0.6371, 0.912], ["O", 0.6238, 0.2018, 0.8281], ["O", 0.9383, 0.8353, 0.7559], ["Zr", 0.6657, 0.1593, 0.9354], ["O", 0.1604, 0.3335, 0.6435], ["O", 0.7767, 0.1306, 0.8595], ["Zr", 0.5623, 0.6813, 0.8576], ["O", 0.1824, 0.8512, 0.9139], ["O", 0.361, 0.0929, 0.8558], ["Ta", 0.9634, 0.3536, 0.6711], ["O", 0.4569, 0.4061, 0.9149], ["O", 0.1085, 0.7983, 0.7936], ["Ta", 0.4667, 0.2483, 0.8887], ["O", 0.3922, 0.7749, 0.6981], ["O", 0.6558, 0.9183, 0.6938], ["O", 0.4815, 0.3768, 0.8591], ["O", 0.9918, 0.9901, 0.8989], ["O", 0.3139, 0.7898, 0.8546], ["O", 0.0754, 0.9972, 0.8218], ["Zr", 0.4624, 0.1612, 0.7942], ["O", 0.2029, 0.1496, 0.6949], ["O", 0.0318, 0.1174, 0.7704], ["O", 0.5333, 0.6592, 0.7466]]}, "definitions": "The barrier for holes is the channel's valence edge less the insulator's, and that for electrons is the insulator's conduction edge less the channel's. By our own rule, the glass's valence edge passes over one filled level for every 20 anions, which in oxides usually puts it 0.2 to 0.7 eV under the highest, and with nitrogen can put it further. Its conduction edge passes over up to as many empty levels that are spread over fewer than ten atoms.", "run_times": ["r²SCAN and HSE06 on the channel's crystal (8 atoms): 8 s on 16 vCPUs (Intel Xeon).", "melt, quench and vibrations of the glass with PET-MAD, 6 runs (96 atoms): 2,016 to 2,925 s each on 4 vCPUs (AMD EPYC).", "r²SCAN relaxation of the glass in the DFT code, 6 runs (96 atoms): 234 to 653 s each on 16 vCPUs (AMD EPYC, Intel Xeon).", "levels of the glass in the DFT code, once with HSE06 and twice with dielectric-dependent PBE0, 6 runs (96 atoms): 194 to 673 s each on 16 vCPUs (AMD EPYC, Intel Xeon).", "melt and quench of the insulator on the channel with PET-MAD, 10 runs (276 atoms): 805 to 3,908 s each on 16 vCPUs (AMD EPYC, Intel Xeon).", "r²SCAN relaxation of the stack in the DFT code, 10 runs (372 atoms): 192 to 626 s each on 16 vCPUs (AMD EPYC, Intel Xeon)."]}